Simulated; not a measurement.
{"formula": "La2Ru", "space_group": "C2/m", "property": "optical response and colour of a metal", "method": {"name": "r²SCAN+rVV10", "program": "dft", "known_error": "In our tests on 21 metals, its reflectance near 633 nm missed the measured one by 4 percentage points in the median, but by 19 to 28 in copper, TiN and AuAl₂, and in an earlier test by 38 in VN."}, "notes": ["The spectrum is that of independent particles, without local fields or spin–orbit coupling. The free electrons' damping isn't calculated, but taken as 0.1 eV. The transitions between bands are smeared by 0.1 eV, and their lifetimes, which would smooth peaks and dips, are left out.", "A reflectance is a flat surface's at normal incidence, and the colour is that of its mirror reflection in daylight. They and ε are means over polarisations. The film is free-standing and has that mean ε, and the sunlight is AM1.5G. The sphere is far smaller than the wavelength, and a value for a range is a mean over photon energy.", "Local fields would change ε most for light polarised perpendicular to its layers. r²SCAN+rVV10 misplaces the f levels of La, so the transitions from or to them are unreliable.", "The lowest plasmon is taken as the first energy at which ε₁ rises through zero with an ε₂ under 2, or under 5 if that zero is sharp. The strongest peak of energy loss can lie far higher. Over 8 eV ε₁ often grazes zero, so the plasmon can be many eV wide, and another zero could have counted. Its energy hasn't been tested against measurement."], "caution": "The crystal's structure or ground state is in some doubt; see the notes after the results.", "structure": {"cell": {"a": 13.826, "b": 4.19, "c": 6.403, "beta": 103.18}, "sites": [["La", "4i", 0.1089, 0, 0.3232], ["La", "4i", 0.3503, 0, 0.1726], ["Ru", "4i", 0.2656, 0, 0.6837]], "relaxed_in": "r²SCAN+rVV10", "starting_structure": "a calculated one from the Alexandria database"}, "values": {"unscreened_plasma_energy_of_free_electrons_eV": 2.55, "least_unscreened_plasma_energy_over_polarisations_eV": 2.12, "polarisation_of_plasmon_and_onset": "in the direction in which the crystal conducts best", "lowest_plasmon_eV": 10.95, "interband_onset_eV": null, "reflectance_percent": {"450 nm": 57, "550 nm": 57, "633 nm": 56, "650 nm": 55}, "permittivity_at_633_nm": {"ε1": 2.8, "ε2": 26}, "interband_ε2": {"0.5 eV": 56, "0.75 eV": 46, "1 eV": 41, "1.25 eV": 33, "1.5 eV": 27, "2 eV": 26, "3 eV": 16, "5 eV": 6.6}, "colour_CIELAB": {"L*": 80, "a*": -1, "b*": 0, "C*": 1}, "sunlight_absorbed_by_an_opaque_piece_percent": 41, "daylight_through_a_10_nm_film_percent": 18, "width_of_hyperbolic_range_eV": 0.0, "absorption_of_a_small_sphere_in_water_um2_per_um3": {"400 to 700 nm": 13, "700 to 1350 nm": 4.5}, "mean_interband_ε2_from_800_to_2500_nm": 40}, "ground_state": {"method": "r²SCAN+rVV10", "program": "dft", "energy_above_hull_meV_per_atom": 58, "magnetic_order": "none"}, "notes_on_the_results": {"notes": ["The free electrons' plasma energy is 2.55 eV (2.9 along b, 2.5 at 44° from c and 2.1 at 31° from a). The plasmon is given for light polarised in the direction in which the crystal conducts best. That polarisation's ε₁ first rises through zero at 0.50 eV, but with an ε₂ of 67 that is too damped to count as a plasmon. The lowest zero that is sharp, or has little loss, is the plasmon at 10.95 eV.", "For light polarised in the direction in which the crystal conducts best, the ε₂ of the transitions between bands is already over 1 at 0.3 eV, the lowest energy that is looked at, so no onset is given. A clear window, in which it stays under 1 just above the plasmon, is looked for only where the plasmon lies under 5 eV.", "At 633 nm, depending on the polarisation, the reflectance runs from 52 to 60%, a contrast of 9 points by the unrounded values.", "The absorption of a small sphere of it in water has no strong, clear peak between 0.5 and 5 eV, but rises to 79 μm² per μm³ by 5 eV. The sphere's plasmon needs ε₁ near −3.5 and a small ε₂.", "From 2.00 eV to 2.63 eV, ε₁ is negative for one polarisation and positive for another, and that is the widest of several such stretches. But to count as hyperbolic it has to be larger in size than ε₂ in both, and no such range is 0.05 eV wide. Within that stretch it comes nearest at 2.18 eV, where ε is −6.7 + 28i along b and 5.3 + 22i along a.", "The remaining notes are on the crystal's structure and ground state.", "The crystal lies 58 meV per atom above another structure of this formula, one from OQMD in space group Pnma."]}, "run_times": {"this_property": ["r²SCAN+rVV10 single point with independent-particle optics (6 atoms, 392 k-points, 196-point k-mesh for the optics, 147 bands, k·p interpolation between the k-points): 49 s on 16 vCPUs (AMD EPYC)."]}}